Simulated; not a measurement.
{"material": "CrP₂ on 3C-SiC(001)", "family": "contacts to silicon carbide", "design": {"semiconductor": "3C-SiC", "face": "(001)", "contact": "CrP2"}, "name": "CrP₂ on 3C-SiC(001)", "semiconductor": "3C-SiC", "semiconductor_face": "(001)", "contact": "CrP2", "contact_structure": "relaxed from COD 2107004", "contact_space_group": "C2/m", "spin": "none, so any magnetic order is left out", "terminating_element": null, "segregated_element": null, "method": "Periodic cells of alternating semiconductor and contact, each with two interfaces and its own orientation of the contact, which takes the strain. The learned potential PET-MAD chose each cell's endings and arrangement. Our DFT code then relaxed all but the semiconductor's middle in r²SCAN (PAW, 480 eV). A barrier joins r²SCAN's Fermi level to the bulk's HSE06 band edges through the electrostatic potential in that middle, with spin–orbit coupling in the valence edge. It and the interface energy are means of the cell's two interfaces. The interface energy is against the bulk semiconductor and the strained contact, whose strain energy is the learned potential's, at the chemical potentials given, which are in the middle of any range that is left free, and against the pure element for any added atoms. That with no reservoir has each cell at the potentials that favour it least, of those that the two crystals allow. A relaxation has settled once its forces are under 0.12 eV/Å and the next step promises under 0.03 eV, or once they are under 0.35 eV/Å and two steps have gained under 0.03 eV.", "check_against_measurements": {"summary": "This method failed its comparison with measurements on such contacts. Against 8 published barriers of cleanly laid or reacted contacts on bare 6H-SiC, it was 0.39 eV off (root mean square), and 0.18 eV too high on average. Seven more, on oxygen-covered 3C-SiC, were 0.71 eV too low. Over all 15, the difference between two contacts was 0.51 eV off, which is worse than the 0.41 eV of predicting none, and had the right sign in only 12 of 23 pairs that differ by 0.2 eV or more. Most compounds, and interface energies, are unchecked. The calculated gaps are 0.11 to 0.14 eV under the measured ones in Hara's thesis (Kyoto University). So these values are this method's, and aren't known to be a real contact's.", "properties": {}}, "notes": ["with one cell, the barrier is that of the arrangement found, and another search could give a different one", "every interface is clean and at 0 K; the search lets the outer 3 to 4 Å of each crystal mix, which for a reactive metal can take up most or all of the contact, as that may be only 11 Å thick", "the search is short and can miss the lowest arrangement, and the barriers have no image lowering or band bending", "the k-mesh is shifted to leave out the zone's centre, so states at a band's very edge aren't sampled; a negative barrier means that the Fermi level lies in the band, and its size is rough", "VASP supplied the band edges' small steps from the k-mesh to the true extrema, and the spin–orbit shift"], "caution": "Some of these results are doubtful; see the notes after them.", "electron_barrier_eV": 0.07, "hole_barrier_eV": 2.15, "hse06_band_gap_eV": 2.22, "interface_energy_J_per_m2": 2.12, "interface_energy_with_no_reservoir_J_per_m2": 2.42, "values_are": "means over the cells", "cells_without_a_result": 0, "barrier_standard_error_eV": 0.27, "barrier_standard_error_is": "from the 0.27 eV by which such a contact's cells usually scatter", "chemical_potentials_against_the_elements_eV": {"Si": -0.36, "C": -0.36, "Cr": -0.66, "P": -0.33}, "cells": [{"contact_face": "(20-1)", "contact_strains_percent": [2.4, -0.2], "area_angstrom2": 75.8, "formula": "C72Cr32P64Si80", "electron_barrier_eV": 0.07, "hole_barrier_eV": 2.15, "interface_energy_J_per_m2": 2.12, "rough_electron_barriers_at_the_semiconductors_upper_and_lower_faces_from_the_field_in_its_middle_eV": [0.18, -0.04], "k_mesh": [4, 2, 1], "largest_force_eV_per_angstrom": 0.12, "relaxation_settled": true, "thickest_mixed_layer_angstrom": 0.0, "contact_atoms": 96, "contact_atoms_over_3.6_angstrom_from_the_semiconductors": 73, "structure_from_the_learned_potential": {"lattice_angstrom": [[6.157, 0.0, 0.0], [0.0, 12.314, 0.0], [-2.307, 5.655, 38.088]], "species": ["P", "P", "P", "P", "P", "P", "P", "P", "Cr", "Cr", "Cr", "Cr", "Cr", "Cr", "Cr", "Cr", "P", "P", "P", "P", "P", "P", "P", "P", "Si", "Si", "Si", "Si", "Si", "Si", "Si", "Si", "C", "C", "C", "C", "C", "C", "C", "C", "Si", "Si", "Si", "Si", "Si", "Si", "Si", "Si", "C", "C", "C", "C", "C", "C", "C", "C", "Si", "Si", "Si", "Si", "Si", "Si", "Si", "Si", "C", "C", "C", "C", "C", "C", "C", "C", "Si", "Si", "Si", "Si", "Si", "Si", "Si", "Si", "C", "C", "C", "C", "C", "C", "C", "C", "Si", "Si", "Si", "Si", "Si", "Si", "Si", "Si", "C", "C", "C", "C", "C", "C", "C", "C", "Si", "Si", "Si", "Si", "Si", "Si", "Si", "Si", "C", "C", "C", "C", "C", "C", "C", "C", "Si", "Si", "Si", "Si", "Si", "Si", "Si", "Si", "C", "C", "C", "C", "C", "C", "C", "C", "Si", "Si", "Si", "Si", "Si", "Si", "Si", "Si", "C", "C", "C", "C", "C", "C", "C", "C", "Si", "Si", "Si", "Si", "Si", "Si", "Si", "Si", "C", "C", "C", "C", "C", "C", "C", "C", "Si", "Si", "Si", "Si", "Si", "Si", "Si", "Si", "P", "P", "P", "P", "P", "P", "P", "P", "Cr", "Cr", "Cr", "Cr", "Cr", "Cr", "Cr", "Cr", "P", "P", "P", "P", "P", "P", "P", "P", "P", "P", "P", "P", "P", "P", "P", "P", "Cr", "Cr", "Cr", "Cr", "Cr", "Cr", "Cr", "Cr", "P", "P", "P", "P", "P", "P", "P", "P", "P", "P", "P", "P", "P", "P", "P", "P", "Cr", "Cr", "Cr", "Cr", "Cr", "Cr", "Cr", "Cr", "P", "P", "P", "P", "P", "P", "P", "P"], "cartesian_positions_angstrom": [[1.53, 5.198, -14.772], [4.625, 5.199, -14.772], [3.078, 11.352, -14.611], [-0.0, 11.35, -14.609], [3.076, 7.955, -14.468], [-0.002, 7.952, -14.437], [1.535, 1.736, -14.342], [4.618, 1.736, -14.342], [4.611, 9.578, -13.857], [1.54, 9.577, -13.856], [-0.002, 3.428, -13.865], [3.076, 3.421, -13.861], [3.076, 6.043, -13.233], [-0.003, 6.05, -13.215], [1.538, 12.152, -12.978], [4.615, 12.151, -12.977], [1.57, 7.632, -12.416], [4.58, 7.632, -12.416], [1.57, 4.522, -12.345], [4.585, 4.523, -12.344], [3.079, 10.533, -12.111], [6.158, 10.535, -12.105], [3.079, 1.604, -12.087], [0.001, 1.615, -12.082], [4.617, 10.794, -10.41], [1.542, 10.793, -10.409], [4.616, 1.553, -10.406], [1.542, 1.553, -10.406], [1.163, 7.723, -10.229], [4.99, 7.723, -10.229], [1.163, 4.587, -10.185], [4.993, 4.588, -10.185], [4.616, 0.012, -9.324], [1.538, 0.012, -9.323], [4.614, 9.29, -9.276], [1.539, 9.29, -9.276], [1.538, 6.164, -9.252], [4.618, 6.164, -9.251], [4.615, 3.03, -9.24], [1.541, 3.029, -9.24], [3.078, 0.008, -8.192], [6.156, 0.007, -8.191], [3.077, 9.255, -8.191], [3.078, 6.164, -8.192], [3.078, 3.065, -8.164], [-0.001, 9.288, -8.157], [6.156, 3.03, -8.131], [6.157, 6.165, -8.12], [3.078, 7.709, -7.108], [3.077, 10.789, -7.103], [3.078, 4.62, -7.1], [3.078, 1.529, -7.087], [-0.001, 10.806, -7.085], [-0.001, 7.726, -7.084], [6.156, 4.602, -7.077], [-0.001, 1.511, -7.069], [1.545, 7.708, -5.992], [4.611, 7.708, -5.991], [1.542, 10.785, -5.989], [4.613, 10.786, -5.99], [1.545, 4.615, -5.987], [4.611, 4.615, -5.986], [4.613, 1.528, -5.98], [1.543, 1.528, -5.98], [1.542, -0.002, -4.9], [1.541, 3.076, -4.907], [1.54, 6.161, -4.912], [1.541, 9.242, -4.909], [4.614, -0.002, -4.9], [4.616, 3.075, -4.907], [4.616, 6.161, -4.912], [4.615, 9.243, -4.909], [3.079, 9.236, -3.81], [3.079, 0.0, -3.81], [3.079, 3.079, -3.81], [3.079, 6.157, -3.81], [6.157, 9.236, -3.81], [6.157, 0.0, -3.81], [6.157, 3.079, -3.81], [0.0, 6.157, -3.81], [3.079, 10.775, -2.721], [3.079, 1.539, -2.721], [3.079, 4.618, -2.721], [3.079, 7.696, -2.721], [6.157, 10.775, -2.721], [6.157, 1.539, -2.721], [6.157, 4.618, -2.721], [0.0, 7.696, -2.721], [4.618, 7.696, -1.633], [4.618, 10.775, -1.633], [4.618, 1.539, -1.633], [4.618, 4.618, -1.633], [1.539, 7.696, -1.633], [1.539, 10.775, -1.633], [1.539, 1.539, -1.633], [1.539, 4.618, -1.633], [4.618, 9.236, -0.544], [4.618, 0.0, -0.544], [4.618, 3.079, -0.544], [4.618, 6.157, -0.544], [1.539, 9.236, -0.544], [1.539, 0.0, -0.544], [1.539, 3.079, -0.544], [1.539, 6.157, -0.544], [0.0, 6.157, 0.544], [0.0, 9.236, 0.544], [0.0, 0.0, 0.544], [0.0, 3.079, 0.544], [3.079, 6.157, 0.544], [3.079, 9.236, 0.544], [3.079, 0.0, 0.544], [3.079, 3.079, 0.544], [0.0, 7.696, 1.633], [0.0, 10.775, 1.633], [0.0, 1.539, 1.633], [0.0, 4.618, 1.633], [3.079, 7.696, 1.633], [3.079, 10.775, 1.633], [3.079, 1.539, 1.633], [3.079, 4.618, 1.633], [1.539, 4.618, 2.721], [1.539, 7.696, 2.721], [1.539, 10.775, 2.721], [1.539, 1.539, 2.721], [4.618, 4.618, 2.721], [4.618, 7.696, 2.721], [4.618, 10.775, 2.721], [4.618, 1.539, 2.721], [1.539, 6.157, 3.81], [1.539, 9.236, 3.81], [1.539, 0.0, 3.81], [1.539, 3.079, 3.81], [4.618, 6.157, 3.81], [4.618, 9.236, 3.81], [4.618, 0.0, 3.81], [4.618, 3.079, 3.81], [3.07, 3.086, 4.897], [3.089, 6.147, 4.895], [3.088, 9.242, 4.897], [3.069, -0.01, 4.895], [6.148, 3.085, 4.897], [6.167, 6.147, 4.895], [6.166, 9.242, 4.897], [-0.01, -0.01, 4.895], [0.075, 7.692, 5.974], [6.082, 1.535, 5.974], [3.154, 7.692, 5.974], [3.003, 1.536, 5.974], [3.075, 10.775, 6.01], [6.154, 10.775, 6.011], [0.004, 4.618, 6.011], [3.082, 4.618, 6.011], [1.632, 7.689, 7.047], [4.711, 7.689, 7.047], [4.525, 1.532, 7.047], [1.446, 1.532, 7.047], [1.544, 4.617, 7.113], [4.614, 10.775, 7.112], [4.623, 4.617, 7.113], [1.535, 10.775, 7.113], [1.661, 9.233, 8.169], [4.497, 3.075, 8.17], [1.418, 3.075, 8.17], [4.74, 9.233, 8.169], [1.67, 6.152, 8.185], [1.409, 12.31, 8.185], [4.749, 6.152, 8.185], [4.488, 12.31, 8.185], [3.219, 8.871, 9.187], [0.141, 8.871, 9.187], [2.94, 2.715, 9.19], [6.019, 2.715, 9.19], [3.234, 6.515, 9.213], [6.002, 0.358, 9.214], [0.156, 6.516, 9.213], [2.924, 0.358, 9.214], [3.709, 9.403, 11.332], [0.631, 9.403, 11.332], [2.444, 3.251, 11.332], [5.523, 3.251, 11.332], [2.429, 0.024, 11.413], [5.508, 0.024, 11.413], [3.723, 6.181, 11.417], [0.644, 6.181, 11.417], [3.967, 1.66, 12.214], [0.888, 1.66, 12.214], [2.185, 7.815, 12.22], [5.263, 7.815, 12.22], [5.386, 10.421, 12.949], [2.308, 10.421, 12.949], [3.843, 4.265, 12.951], [0.764, 4.265, 12.951], [0.799, 12.076, 13.49], [3.877, 12.076, 13.49], [2.274, 5.92, 13.499], [5.353, 5.92, 13.499], [5.436, 2.493, 13.798], [2.357, 2.493, 13.798], [0.719, 8.647, 13.8], [3.798, 8.647, 13.8], [2.296, 9.988, 15.359], [5.374, 9.988, 15.359], [3.862, 3.833, 15.365], [0.784, 3.833, 15.365], [3.86, 0.389, 15.594], [0.782, 0.389, 15.594], [5.375, 6.542, 15.606], [2.296, 6.542, 15.606], [2.322, 2.077, 16.128], [5.401, 2.077, 16.128], [3.833, 8.231, 16.132], [0.754, 8.231, 16.132], [3.842, 10.847, 17.028], [0.763, 10.847, 17.028], [5.389, 4.694, 17.043], [2.31, 4.694, 17.044], [2.31, 0.207, 17.537], [5.388, 0.207, 17.537], [3.845, 6.366, 17.564], [0.767, 6.366, 17.564], [3.854, 2.941, 17.797], [0.776, 2.94, 17.796], [5.382, 9.083, 17.791], [2.303, 9.083, 17.79], [3.847, 10.406, 19.384], [0.768, 10.405, 19.384], [5.391, 4.262, 19.42], [2.313, 4.262, 19.42], [5.387, 0.834, 19.623], [2.313, 0.834, 19.623], [0.77, 6.968, 19.662], [3.848, 6.968, 19.661], [3.849, 2.505, 20.149], [0.771, 2.506, 20.146], [5.386, 8.644, 20.158], [2.307, 8.644, 20.158], [5.383, 11.266, 21.021], [2.308, 11.266, 21.021], [0.768, 5.122, 21.101], [3.847, 5.121, 21.101], [3.848, 0.641, 21.555], [0.769, 0.638, 21.539], [5.387, 6.803, 21.642], [2.309, 6.803, 21.642], [5.389, 3.378, 21.851], [2.311, 3.378, 21.85], [0.77, 9.494, 21.814], [3.848, 9.492, 21.816]]}, "structure_relaxed_in_r2scan": {"lattice_angstrom": [[6.157, 0.0, 0.0], [0.0, 12.314, 0.0], [-2.31, 5.711, 38.091]], "species": ["P", "P", "P", "P", "P", "P", "P", "P", "Cr", "Cr", "Cr", "Cr", "Cr", "Cr", "Cr", "Cr", "P", "P", "P", "P", "P", "P", "P", "P", "Si", "Si", "Si", "Si", "Si", "Si", "Si", "Si", "C", "C", "C", "C", "C", "C", "C", "C", "Si", "Si", "Si", "Si", "Si", "Si", "Si", "Si", "C", "C", "C", "C", "C", "C", "C", "C", "Si", "Si", "Si", "Si", "Si", "Si", "Si", "Si", "C", "C", "C", "C", "C", "C", "C", "C", "Si", "Si", "Si", "Si", "Si", "Si", "Si", "Si", "C", "C", "C", "C", "C", "C", "C", "C", "Si", "Si", "Si", "Si", "Si", "Si", "Si", "Si", "C", "C", "C", "C", "C", "C", "C", "C", "Si", "Si", "Si", "Si", "Si", "Si", "Si", "Si", "C", "C", "C", "C", "C", "C", "C", "C", "Si", "Si", "Si", "Si", "Si", "Si", "Si", "Si", "C", "C", "C", "C", "C", "C", "C", "C", "Si", "Si", "Si", "Si", "Si", "Si", "Si", "Si", "C", "C", "C", "C", "C", "C", "C", "C", "Si", "Si", "Si", "Si", "Si", "Si", "Si", "Si", "C", "C", "C", "C", "C", "C", "C", "C", "Si", "Si", "Si", "Si", "Si", "Si", "Si", "Si", "P", "P", "P", "P", "P", "P", "P", "P", "Cr", "Cr", "Cr", "Cr", "Cr", "Cr", "Cr", "Cr", "P", "P", "P", "P", "P", "P", "P", "P", "P", "P", "P", "P", "P", "P", "P", "P", "Cr", "Cr", "Cr", "Cr", "Cr", "Cr", "Cr", "Cr", "P", "P", "P", "P", "P", "P", "P", "P", "P", "P", "P", "P", "P", "P", "P", "P", "Cr", "Cr", "Cr", "Cr", "Cr", "Cr", "Cr", "Cr", "P", "P", "P", "P", "P", "P", "P", "P"], "cartesian_positions_angstrom": [[1.533, 5.114, -14.792], [4.623, 5.114, -14.792], [3.079, 11.316, -14.619], [0.0, 11.313, -14.615], [3.078, 7.886, -14.466], [-0.0, 7.886, -14.441], [1.538, 1.653, -14.317], [4.618, 1.653, -14.317], [4.612, 9.513, -13.862], [1.544, 9.513, -13.862], [-0.0, 3.358, -13.812], [3.078, 3.352, -13.823], [3.078, 5.949, -13.263], [-0.0, 5.957, -13.252], [1.543, 12.029, -13.02], [4.614, 12.028, -13.02], [1.574, 7.544, -12.457], [4.582, 7.544, -12.457], [1.56, 4.465, -12.333], [4.596, 4.466, -12.333], [3.078, 10.475, -12.14], [6.157, 10.472, -12.146], [3.078, 1.539, -12.032], [-0.0, 1.542, -12.03], [4.619, 10.797, -10.432], [1.538, 10.797, -10.432], [4.615, 1.574, -10.415], [1.542, 1.574, -10.415], [1.184, 7.704, -10.257], [4.972, 7.704, -10.257], [1.171, 4.57, -10.179], [4.985, 4.57, -10.179], [4.619, 0.013, -9.323], [1.538, 0.013, -9.323], [4.611, 9.284, -9.292], [1.546, 9.284, -9.292], [1.539, 6.155, -9.243], [4.618, 6.155, -9.243], [4.615, 3.024, -9.206], [1.542, 3.024, -9.206], [3.079, 0.006, -8.199], [6.157, 0.004, -8.197], [3.078, 9.249, -8.208], [3.078, 6.158, -8.194], [3.079, 3.063, -8.151], [-0.0, 9.28, -8.183], [6.157, 3.026, -8.12], [6.157, 6.158, -8.127], [3.078, 7.708, -7.107], [3.078, 10.785, -7.104], [3.078, 4.62, -7.086], [3.079, 1.521, -7.076], [0.0, 10.796, -7.088], [-0.0, 7.724, -7.089], [6.157, 4.601, -7.066], [0.0, 1.504, -7.056], [1.545, 7.708, -6.0], [4.612, 7.708, -6.0], [1.544, 10.783, -5.997], [4.613, 10.783, -5.997], [1.545, 4.616, -5.987], [4.612, 4.616, -5.987], [4.612, 1.524, -5.98], [1.545, 1.524, -5.98], [1.542, -0.006, -4.894], [1.541, 3.074, -4.901], [1.54, 6.163, -4.907], [1.541, 9.241, -4.907], [4.615, -0.006, -4.894], [4.616, 3.074, -4.901], [4.617, 6.163, -4.907], [4.616, 9.242, -4.907], [3.079, 9.236, -3.81], [3.079, 0.0, -3.81], [3.079, 3.079, -3.81], [3.079, 6.157, -3.81], [6.157, 9.236, -3.81], [6.157, 0.0, -3.81], [6.157, 3.079, -3.81], [0.0, 6.157, -3.81], [3.079, 10.775, -2.721], [3.079, 1.539, -2.721], [3.079, 4.618, -2.721], [3.079, 7.696, -2.721], [6.157, 10.775, -2.721], [6.157, 1.539, -2.721], [6.157, 4.618, -2.721], [0.0, 7.696, -2.721], [4.618, 7.696, -1.633], [4.618, 10.775, -1.633], [4.618, 1.539, -1.633], [4.618, 4.618, -1.633], [1.539, 7.696, -1.633], [1.539, 10.775, -1.633], [1.539, 1.539, -1.633], [1.539, 4.618, -1.633], [4.618, 9.236, -0.544], [4.618, 0.0, -0.544], [4.618, 3.079, -0.544], [4.618, 6.157, -0.544], [1.539, 9.236, -0.544], [1.539, 0.0, -0.544], [1.539, 3.079, -0.544], [1.539, 6.157, -0.544], [0.0, 6.157, 0.544], [0.0, 9.236, 0.544], [0.0, 0.0, 0.544], [0.0, 3.079, 0.544], [3.079, 6.157, 0.544], [3.079, 9.236, 0.544], [3.079, 0.0, 0.544], [3.079, 3.079, 0.544], [0.0, 7.696, 1.633], [0.0, 10.775, 1.633], [0.0, 1.539, 1.633], [0.0, 4.618, 1.633], [3.079, 7.696, 1.633], [3.079, 10.775, 1.633], [3.079, 1.539, 1.633], [3.079, 4.618, 1.633], [1.539, 4.618, 2.721], [1.539, 7.696, 2.721], [1.539, 10.775, 2.721], [1.539, 1.539, 2.721], [4.618, 4.618, 2.721], [4.618, 7.696, 2.721], [4.618, 10.775, 2.721], [4.618, 1.539, 2.721], [1.539, 6.157, 3.81], [1.539, 9.236, 3.81], [1.539, 0.0, 3.81], [1.539, 3.079, 3.81], [4.618, 6.157, 3.81], [4.618, 9.236, 3.81], [4.618, 0.0, 3.81], [4.618, 3.079, 3.81], [3.071, 3.089, 4.904], [3.087, 6.148, 4.901], [3.086, 9.245, 4.904], [3.07, -0.01, 4.901], [6.15, 3.089, 4.904], [6.165, 6.148, 4.901], [6.164, 9.245, 4.904], [-0.008, -0.01, 4.901], [0.059, 7.694, 5.973], [6.098, 1.538, 5.972], [3.137, 7.694, 5.973], [3.02, 1.538, 5.972], [3.076, 10.777, 6.013], [6.154, 10.777, 6.012], [0.003, 4.621, 6.013], [3.082, 4.621, 6.013], [1.615, 7.692, 7.054], [4.694, 7.692, 7.054], [4.542, 1.535, 7.053], [1.464, 1.535, 7.053], [1.544, 4.62, 7.123], [4.614, 10.779, 7.123], [4.622, 4.62, 7.123], [1.535, 10.779, 7.123], [1.632, 9.233, 8.166], [4.526, 3.075, 8.167], [1.447, 3.075, 8.167], [4.71, 9.233, 8.166], [1.641, 6.159, 8.186], [1.438, 12.317, 8.186], [4.72, 6.159, 8.186], [4.516, 12.317, 8.186], [3.185, 8.888, 9.202], [0.106, 8.888, 9.202], [2.973, 2.731, 9.202], [6.052, 2.731, 9.202], [3.199, 6.515, 9.23], [6.037, 0.358, 9.23], [0.12, 6.515, 9.23], [2.958, 0.358, 9.23], [3.708, 9.41, 11.338], [0.63, 9.409, 11.338], [2.446, 3.255, 11.337], [5.524, 3.255, 11.336], [2.427, 0.008, 11.42], [5.506, 0.008, 11.42], [3.727, 6.165, 11.421], [0.648, 6.165, 11.421], [3.994, 1.667, 12.167], [0.916, 1.667, 12.167], [2.16, 7.822, 12.17], [5.238, 7.822, 12.17], [5.394, 10.412, 12.938], [2.315, 10.412, 12.938], [3.838, 4.257, 12.939], [0.76, 4.257, 12.939], [0.8, 12.092, 13.469], [3.879, 12.092, 13.469], [2.275, 5.934, 13.475], [5.354, 5.935, 13.475], [5.422, 2.512, 13.787], [2.344, 2.512, 13.787], [0.732, 8.667, 13.79], [3.811, 8.666, 13.79], [2.298, 10.008, 15.36], [5.376, 10.008, 15.36], [3.856, 3.857, 15.361], [0.778, 3.856, 15.361], [3.857, 0.388, 15.588], [0.778, 0.388, 15.588], [5.376, 6.54, 15.598], [2.297, 6.54, 15.598], [2.321, 2.087, 16.124], [5.399, 2.087, 16.124], [3.834, 8.235, 16.131], [0.755, 8.235, 16.131], [3.842, 10.836, 17.01], [0.764, 10.837, 17.01], [5.39, 4.684, 17.024], [2.311, 4.684, 17.024], [2.308, 0.214, 17.517], [5.386, 0.214, 17.517], [3.846, 6.371, 17.542], [0.768, 6.371, 17.542], [3.852, 2.916, 17.776], [0.774, 2.916, 17.776], [5.38, 9.061, 17.777], [2.301, 9.061, 17.777], [3.844, 10.406, 19.375], [0.766, 10.405, 19.375], [5.387, 4.273, 19.409], [2.31, 4.273, 19.409], [5.384, 0.821, 19.628], [2.31, 0.821, 19.628], [0.767, 6.947, 19.671], [3.846, 6.947, 19.671], [3.848, 2.517, 20.14], [0.77, 2.516, 20.138], [5.384, 8.635, 20.159], [2.305, 8.635, 20.159], [5.383, 11.243, 20.998], [2.308, 11.243, 20.998], [0.768, 5.093, 21.084], [3.847, 5.093, 21.083], [3.847, 0.636, 21.543], [0.768, 0.632, 21.53], [5.385, 6.795, 21.638], [2.308, 6.795, 21.638], [5.386, 3.334, 21.823], [2.308, 3.334, 21.823], [0.767, 9.465, 21.8], [3.845, 9.465, 21.799]]}}], "notes_on_the_results": {"notes": ["at electron barriers under 0.02 eV the Fermi level is inside r²SCAN's own conduction band, whose electrons may hold the barrier up", "the search could add or remove atoms at the chemical potentials given, as if from a reservoir, and the interface energy includes what that gained; had the two crystals been their only source, with pure elements left over, the same cells would give 2.42 J/m², or less if those elements reacted in turn"]}, "run_times": ["structure search with the learned potential PET-MAD, 5 runs (165 to 263 atoms): 740 to 1,849 s each on 16 vCPUs (AMD EPYC, Intel Xeon).", "r²SCAN relaxation in our DFT code (248 atoms): 422 s on 16 vCPUs (Intel Xeon).", "r²SCAN single point in our DFT code (248 atoms): 1,684 s on 16 vCPUs (Intel Xeon)."]}